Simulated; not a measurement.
{"formula": "Bi17W3O33", "space_group": "P1", "property": "relaxed structure and formation energy", "method": {"name": "r²SCAN+U (U = 3 eV on W)", "program": "dft", "known_error": "On oxides and halides with a U in our tests, it missed measured formation enthalpies by 0.03 eV per atom and volumes by 1% on average. Its competing phases and elements may have used any of our builds. Put on one zero, their energies agreed within 0.13 meV per atom in nine of ten, but about one magnetic run in fifty ended in another state."}, "notes": ["DFT took every step of the relaxation. No distortion of lower symmetry was looked for, except any that an order of spins or orbitals brings, so the crystal may be unstable against one.", "The values with spin–orbit coupling rest on a further run, with no atom moved and the spins started along c. All the others leave it out. Without spin–orbit coupling, the formation energy of a compound of Pb or Bi is probably too low.", "The hull is built from a list of measured and predicted phases of these elements, in the same method. Most of those were relaxed by a learned potential and then loosely by DFT, which in a few left the potential's cell as it was.", "The energies of the metals with a U, and of O₂, F₂ and Cl₂, each have a shift that is fitted to measured formation enthalpies.", "A label such as Bi1 counts that element's sites, in the structure's order.", "The formation energy is relative to rhombohedral Bi, W's fitted energy and O₂'s fitted energy.", "The formation energy isn't corrected for spin–orbit coupling.", "The gap in r²SCAN+U may be too narrow, but a U on Mo or W can also open a gap in a crystal that is really a metal.", "The magnetic orders were compared without spin–orbit coupling, which is strong on W, and can change which is lowest.", "r²SCAN+U can choose the wrong magnetic order, or give one to a crystal that really has none.", "A U can give moments to a compound with one d electron that really has none, as it does the metal SrVO₃, and VO₂, whose ions really pair."], "caution": "Some of these results are doubtful; see the notes after them.", "structure": {"cell": {"a": 10.25, "b": 10.488, "c": 10.28, "alpha": 108.45, "beta": 101.93, "gamma": 116.67}, "sites": [["Bi", "1a", 0, 0, 0], ["Bi", "1a", 0.0059, 0.3335, 0.9227], ["Bi", "1a", 0.0441, 0.7053, 0.8195], ["Bi", "1a", 0.1975, 0.3825, 0.6352], ["Bi", "1a", 0.2424, 0.7529, 0.5219], ["Bi", "1a", 0.312, 0.1063, 0.4223], ["Bi", "1a", 0.3277, 0.447, 0.328], ["Bi", "1a", 0.4271, 0.1508, 0.1236], ["Bi", "1a", 0.4942, 0.5274, 0.0449], ["Bi", "1a", 0.5431, 0.8505, 0.9191], ["Bi", "1a", 0.586, 0.1985, 0.8096], ["Bi", "1a", 0.6149, 0.5613, 0.705], ["Bi", "1a", 0.6901, 0.9189, 0.6334], ["Bi", "1a", 0.7297, 0.2649, 0.5251], ["Bi", "1a", 0.7598, 0.5897, 0.4041], ["Bi", "1a", 0.8267, 0.9567, 0.2839], ["Bi", "1a", 0.9022, 0.6382, 0.1134], ["W", "1a", 0.1243, 0.0668, 0.7073], ["W", "1a", 0.4237, 0.818, 0.2377], ["W", "1a", 0.9085, 0.296, 0.2127], ["O", "1a", -0.0429, 0.8524, 0.6022], ["O", "1a", 0.0677, 0.2859, 0.1164], ["O", "1a", 0.0315, 0.5172, 0.3039], ["O", "1a", 0.2378, 0.3052, 0.8091], ["O", "1a", 0.2343, 0.1188, 0.1895], ["O", "1a", 0.205, 0.0809, 0.8945], ["O", "1a", 0.2762, 0.0528, 0.6518], ["O", "1a", 0.3259, 0.8547, 0.3835], ["O", "1a", 0.3147, 0.8466, 0.1041], ["O", "1a", 0.3695, 0.6131, 0.2226], ["O", "1a", 0.3537, 0.3505, 0.5362], ["O", "1a", 0.3326, 0.6118, 0.5219], ["O", "1a", 0.4519, 0.5916, 0.8204], ["O", "1a", 0.5041, 0.9413, 0.7054], ["O", "1a", 0.5126, 0.3971, 0.1967], ["O", "1a", 0.5094, 0.1963, 0.3561], ["O", "1a", 0.5513, 0.2447, 0.6172], ["O", "1a", 0.5574, 0.7906, 0.1154], ["O", "1a", 0.6303, 0.9852, 0.3914], ["O", "1a", 0.6017, 0.6072, 0.5005], ["O", "1a", 0.663, 0.4947, 0.9574], ["O", "1a", 0.6904, 0.8259, 0.7992], ["O", "1a", 0.7321, 0.711, 0.2704], ["O", "1a", 0.7354, 0.2729, 0.2468], ["O", "1a", 0.788, 0.0449, 0.094], ["O", "1a", 0.7666, 0.1956, 0.7259], ["O", "1a", 0.8178, 0.5297, 0.6212], ["O", "1a", 0.8245, 0.2929, 0.0134], ["O", "1a", 1.0502, 1.1084, 0.54], ["O", "1a", 0.9179, 0.8524, 0.1248], ["O", "1a", 0.9476, 0.0887, 0.7885], ["O", "1a", 1.0163, 0.2751, 0.3618], ["O", "1a", 0.9589, 0.5639, 0.9295]], "relaxed_in": "r²SCAN+U (U = 3 eV on W)", "before_relaxation": {"source": "a calculated one from the Materials Project", "space_group": "P1", "cell": {"a": 10.192, "b": 10.413, "c": 10.418, "alpha": 108.48, "beta": 104.07, "gamma": 113.18}, "sites": [["Bi", "1a", 0, 0, 0], ["Bi", "1a", 0.009, 0.3383, 0.9299], ["Bi", "1a", 0.0631, 0.7136, 0.8173], ["Bi", "1a", 0.1974, 0.4183, 0.623], ["Bi", "1a", 0.258, 0.7956, 0.5101], ["Bi", "1a", 0.3067, 0.1196, 0.3985], ["Bi", "1a", 0.349, 0.4725, 0.3133], ["Bi", "1a", 0.4448, 0.1676, 0.1146], ["Bi", "1a", 0.5042, 0.5343, 0.0362], ["Bi", "1a", 0.5366, 0.8612, 0.9116], ["Bi", "1a", 0.5926, 0.2204, 0.8114], ["Bi", "1a", 0.6109, 0.5588, 0.7014], ["Bi", "1a", 0.6755, 0.9015, 0.6185], ["Bi", "1a", 0.7299, 0.2631, 0.5253], ["Bi", "1a", 0.7898, 0.5977, 0.4188], ["Bi", "1a", 0.8238, 0.9448, 0.2846], ["Bi", "1a", 0.9163, 0.6404, 0.1133], ["W", "1a", 0.1102, 0.0487, 0.6931], ["W", "1a", 0.4151, 0.8212, 0.2143], ["W", "1a", 0.9161, 0.2978, 0.2242], ["O", "1a", 0.0179, 0.8224, 0.6314], ["O", "1a", 0.0631, 0.2738, 0.1256], ["O", "1a", 0.0758, 0.5121, 0.3464], ["O", "1a", 0.186, 0.2758, 0.7354], ["O", "1a", 0.2476, 0.1334, 0.171], ["O", "1a", 0.253, 0.1, 0.8827], ["O", "1a", 0.2561, 0.0492, 0.6064], ["O", "1a", 0.2932, 0.8691, 0.3363], ["O", "1a", 0.3269, 0.8697, 0.073], ["O", "1a", 0.3371, 0.5959, 0.1571], ["O", "1a", 0.35, 0.3851, 0.5121], ["O", "1a", 0.4141, 0.7114, 0.4766], ["O", "1a", 0.4392, 0.5941, 0.802], ["O", "1a", 0.502, 0.9623, 0.7148], ["O", "1a", 0.5108, 0.4145, 0.2005], ["O", "1a", 0.5139, 0.194, 0.3469], ["O", "1a", 0.5505, 0.2584, 0.6127], ["O", "1a", 0.5522, 0.7854, 0.0995], ["O", "1a", 0.611, 0.9594, 0.3865], ["O", "1a", 0.6293, 0.6364, 0.5036], ["O", "1a", 0.6847, 0.5262, 0.9346], ["O", "1a", 0.6897, 0.8254, 0.8048], ["O", "1a", 0.7336, 0.6894, 0.2371], ["O", "1a", 0.7598, 0.3247, 0.2723], ["O", "1a", 0.7721, 0.065, 0.0929], ["O", "1a", 0.7734, 0.2072, 0.7382], ["O", "1a", 0.8245, 0.5225, 0.6157], ["O", "1a", 0.8442, 0.337, 0.0402], ["O", "1a", 0.9336, 0.9831, 0.5157], ["O", "1a", 0.9667, 0.8818, 0.1605], ["O", "1a", 0.9707, 0.0744, 0.8021], ["O", "1a", 0.9908, 0.2397, 0.3717], ["O", "1a", 0.9958, 0.573, 0.9402]]}}, "values": {"formation_energy_eV_per_atom": -1.531, "energy_above_hull_meV_per_atom": 53, "band_gap_eV": 1.38, "gap_is_direct": false, "least_direct_gap_eV": 1.41, "density_g_per_cm3": 9.01, "volume_Å3_per_atom": 16.11, "magnetic_order": "ferromagnetic", "kind_of_order_is_decided_in_this_method": false, "net_moment_μB_per_formula_unit": 1.0, "band_gap_with_spin_orbit_eV": 1.14, "dimensions_of_bonding": 3, "is_polar": true, "nearest_neighbours_Å": {"W–O": 1.77, "Bi–O": 2.07}, "neighbours": {"Bi1": "7 O at 2.23 to 2.72 Å and 1 Bi at 3.34 Å", "Bi2 and Bi13": "6 O (4 at 2.18 to 2.42 and 2 at 2.65 to 2.94 Å) [more O from 3.16 Å]", "Bi3": "5 O (2 at 2.13 to 2.18 and 3 at 2.94 to 3.28 Å, the nearest two 89° apart) and 1 Bi at 3.34 Å [1 more O at 3.78 Å]", "Bi4 and Bi14": "6 O (5 at 2.16 to 2.56 and 1 at 2.90 to 2.92 Å)", "Bi5 and Bi10": "5 O (4 at 2.07 to 2.35 and 1 at 2.68 to 2.82 Å)", "Bi6 and Bi11": "6 O at 2.17 to 2.65 Å [more O from 3.17 Å]", "Bi7": "7 O at 2.16 to 2.86 Å [1 more O at 3.04 Å]", "Bi8": "6 O (3 at 2.11 to 2.18 and 3 at 2.54 to 2.78 Å)", "Bi9 and Bi16": "7 O at 2.21 to 2.72 Å", "Bi12": "7 O (5 at 2.29 to 2.52 and 2 at 2.86 to 2.90 Å) [1 more O at 3.46 Å]", "Bi15": "5 O at 2.11 to 2.53 Å", "Bi17": "6 O (3 at 2.09 to 2.14 and 3 at 2.79 to 3.09 Å) [BiO₃ trigonal pyramid]", "W1 and W3": "6 O at 1.80 to 2.22 Å [WO₆ octahedron, uneven bonds, angles 76 to 104°]", "W2": "5 O at 1.77 to 2.09 Å [WO₅ trigonal bipyramid]", "O1": "1 W at 1.84 Å and 1 Bi at 2.36 Å (W–O–Bi 162°)", "O2 and O18": "1 W at 2.09 to 2.10 Å and 3 Bi at 2.24 to 2.53 Å", "O3": "1 W at 1.83 Å and 2 Bi at 2.35 and 3.03 Å", "O4": "1 W at 1.98 Å and 3 Bi (1 at 2.22, 1 at 2.55 and 1 at 2.94 Å)", "O5 and O23": "4 Bi (3 at 2.14 to 2.43 and 1 at 2.79 to 2.86 Å)", "O6 and O29": "1 W at 1.86 to 1.99 Å and 2 Bi at 2.28 to 2.54 Å", "O7 and O19": "1 W at 1.81 to 1.89 Å and 3 Bi at 2.39 to 2.82 Å", "O8 and O10": "1 W at 1.91 to 2.00 Å and 2 Bi (1 at 2.13 to 2.26 and 1 at 2.60 to 2.61 Å)", "O9, O24 and O32": "1 W at 1.77 to 1.83 Å and 2 Bi at 2.56 to 2.94 Å", "O11, O13, O17 and O22": "4 Bi (3 at 2.16 to 2.33 and 1 at 2.61 to 2.86 Å)", "O12": "3 Bi (1 at 2.07, 1 at 2.16 and 1 at 2.92 Å, the nearest two 126° apart)", "O14 and O20": "4 Bi (3 at 2.11 to 2.38 and 1 at 2.68 to 2.72 Å)", "O15 and O27": "4 Bi at 2.11 to 2.68 Å", "O16": "3 Bi (1 at 2.17 and 2 at 2.18 Å)", "O21": "4 Bi (2 at 2.09 to 2.21 and 2 at 2.63 to 2.90 Å, the nearest two 115° apart)", "O25": "1 W at 2.09 Å and 3 Bi (1 at 2.22, 1 at 2.44 and 1 at 2.72 Å)", "O26": "4 Bi at 2.21 to 2.42 Å", "O28": "1 W at 2.04 Å and 2 Bi at 2.18 and 2.40 Å", "O30": "3 Bi (1 at 2.14, 1 at 2.27 and 1 at 2.30 Å)", "O31": "3 Bi (1 at 2.21, 1 at 2.22 and 1 at 2.67 Å) and 1 W at 2.22 Å", "O33": "3 Bi (1 at 2.11, 1 at 2.13 and 1 at 2.65 Å, the nearest two 124° apart)"}, "shortest_distances_of_other_pairs_Å": {"Bi–W": 3.41}, "lowest_mixture_of_other_formulas": [{"formula": "Bi2WO6", "space_group": "Pca2_1", "share_of_atoms": 0.509, "formation_energy_eV_per_atom": -1.84, "structure_is_from": "the Materials Project"}, {"formula": "Bi2O3", "space_group": "P2_1/c", "share_of_atoms": 0.472, "formation_energy_eV_per_atom": -1.373, "structure_is_from": "the Materials Project"}, {"formula": "Bi", "share_of_atoms": 0.019}], "energy_above_that_mixture_meV_per_atom": 53}, "notes_on_the_results": {"notes": ["The crystal's relaxation moved far from the starting structure.", "Through its 5 to 7 O, each Bi shares edges with 2 to 9 Bi and 0 to 2 W, and corners with 2 to 5 Bi and 0 to 3 W. Through its 6 O, W1 shares edges with 4 Bi, and corners with 8 Bi. Through its 5 O, W2 shares edges with 2 Bi, and corners with 8 Bi. Through its 6 O, W3 shares edges with 4 Bi, and corners with 7 Bi.", "Started from a learned potential's guess instead, DFT ends with 37 of the 53 atoms over 0.15 Å from the places that are given, by up to 0.99 Å for O. That is 82 meV higher for all 53 atoms together.", "Another structure of this formula, one from the Materials Project in space group P1 too, lies 1 meV per atom above the crystal, which counts as a tie, and its volume is about 2% larger.", "The magnetic order is undecided, since the lowest states are too close to rank with confidence. The spins lie 10.2 Å or more apart and hardly couple, so they would be paramagnetic at all but the lowest temperatures.", "Occupations of the d shells' natural orbitals, out of 1 for each spin, with U = 3 eV on W: W1, 0.39 × 2, 0.35, 0.34, 0.33 in both spins; W2, majority 0.96, 0.38, 0.37, 0.32, 0.31 and minority 0.35, 0.34, 0.32, 0.28, 0.19; W3, 0.40, 0.39, 0.35, 0.34, 0.33 in both spins.", "The electrons with a U may settle in several states, and this is the lowest that a search found in this cell.", "The band gap is indirect, from the zone-boundary point k = (0, 0, 0.5) to Γ. Both edges of the gap belong to the majority spin. The least direct gap within one spin lies at a point near k = (0.17, 0.08, −0.25). Here k is in the reciprocal axes of the conventional cell.", "Its band edges weren't searched for again with spin–orbit coupling, so its gap with that may be too wide."]}, "run_times": {"relaxation_and_ground_state": ["The learned potential PET-MAD, first guess at the structure, which DFT may not use (53 atoms): 44 s on 4 vCPUs (AMD EPYC).", "r²SCAN+U single point, 3 runs (53 atoms): from 7 s (3×3×3 k-mesh, spin-polarised) to 8 s (4×4×4 k-mesh, spin-polarised) on one H100 GPU, summing to 23 s.", "r²SCAN+U single point, 14 runs: from 15 s (53 atoms, 2×2×2 k-mesh, spin-polarised, light settings) to 6.0 min (106 atoms, 32 k-points, spin-polarised) on 16 vCPUs, summing to 20 min.", "r²SCAN+U single point, 5 runs (spin-polarised, light settings): from 50 s (53 atoms, 8 k-points) to 2.8 min (106 atoms, 4 k-points) on 4 vCPUs, summing to 8.4 min.", "r²SCAN+U relaxation, 2 runs (53 atoms, spin-polarised): 11 s (3×3×3 k-mesh, 8 steps) and 39 s (4×4×4 k-mesh, 19 steps) on one H100 GPU.", "r²SCAN+U relaxation, 3 runs (53 atoms): from 2.0 min (4×4×4 k-mesh, 2 steps) to 4.6 min (3×3×3 k-mesh, 12 steps) on 16 vCPUs (AMD EPYC), summing to 9.4 min.", "r²SCAN+U search for the lowest filling of the orbitals (53 atoms, 8 k-points, spin-polarised, light settings): 22 s on one H100 GPU.", "r²SCAN+U search for the lowest filling of the orbitals (53 atoms, 8 k-points, spin-polarised, light settings): 2.9 min on 4 vCPUs (Intel Xeon 6975P-C).", "r²SCAN+U single point with band energies, 2 runs (53 atoms, 4×4×4 k-mesh, spin-polarised): 2.9 min (bands at 36 k-points) and 3.9 min (bands at 37 k-points) on 16 vCPUs (AMD EPYC).", "r²SCAN+U single point with band energies (53 atoms, 8 k-points, bands at 16 k-points, spin-polarised): 3.2 min on 4 vCPUs (Intel Xeon Platinum 8488C).", "r²SCAN+U+SOC single point with band energies (53 atoms, 8 k-points, bands at 16 k-points): 14 min on 32 vCPUs (AMD EPYC).", "Together these used 18 vCPU-hours and 96 s of an H100."]}}